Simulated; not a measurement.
{"formula": "InTa(PO4)2", "space_group": "C2/m", "property": "band gap under pressure", "method": {"name": "r²SCAN, from cells of slightly less and more volume with the shape and atoms relaxed, at 0 K", "program": "dft", "known_error": "In our tests of r²SCAN on nine mostly stiff crystals without moments, the gap's dE/d ln V was on average 1.0 eV from the measured one and its dE/dP 7 meV per GPa, though a soft crystal's error per GPa can be many times that."}, "notes": ["The slopes leave out spin–orbit coupling, which can change them.", "The remaining notes are on the crystal's structure and ground state.", "The gap in r²SCAN is typically 20 to 30% too narrow, by our tests."], "caution": "Some of these results are doubtful; see the notes after them.", "structure": {"cell": {"a": 8.621, "b": 5.242, "c": 8.384, "beta": 91.5}, "sites": [["In", "2a", 0, 0, 0], ["Ta", "2c", 0, 0, 0.5], ["P", "4i", 0.3518, 0, 0.7034], ["O", "4i", 0.2127, 0, 0.581], ["O", "4i", 0.3064, 0, 0.8722], ["O", "8j", 0.0491, 0.2633, 0.3411]], "relaxed_in": "r²SCAN", "starting_structure": "a calculated one from the Alexandria database"}, "values": {"gap_slope_with_pressure_meV_per_GPa": -194, "gap_slope_with_log_volume_eV": 4.46, "least_direct_gap_slope_with_log_volume_eV": 5.0, "hydrostatic_bulk_modulus_GPa": 23.0}, "ground_state": {"method": "r²SCAN", "program": "dft", "energy_above_hull_meV_per_atom": 76, "band_gap_eV": 2.87, "band_gap_with_spin_orbit_eV": 2.8, "magnetic_order": "none"}, "notes_on_the_results": {"notes": ["With 2% less and more volume (steps of 0.02 in ln V), and the shape and atoms relaxed, the pressure changes by +0.50 and −0.42 GPa, which is a bulk modulus of 23.0 GPa. Each 1% of volume changes a by 0.28%, b by 0.05% and c by 0.65%, and the angles too.", "The r²SCAN gap changes by −92 meV when squeezed and by +86 meV when stretched, so dE/d ln V is 4.46 eV and dE/dP is −193.9 meV per GPa.", "The least direct gap changes by −102 meV when squeezed and by +97 meV when stretched, so its dE/d ln V is 5.00 eV and its dE/dP is −217.1 meV per GPa.", "Its elastic constants didn't settle whether the structure is mechanically stable, and these results are for it with its symmetry kept."]}, "run_times": {"this_property": ["r²SCAN relaxation in a fixed cell, 7 runs (12 atoms, 243 k-points): from 8 s (1 step) to 25 s (6 steps) on 16 vCPUs (AMD EPYC), summing to 1.8 min.", "r²SCAN single point with band energies, 3 runs (12 atoms, 48 k-points, bands at 46 k-points): 11 to 13 s each on 4 vCPUs (AMD EPYC), summing to 37 s.", "Together these used 32 vCPU-minutes."]}}